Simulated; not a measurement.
{"formula": "NbI5", "space_group": "P-1", "property": "relaxed structure and ground state", "method": {"name": "B3LYP", "program": "dft", "in_general": "The crystal is relaxed with density functional theory in a plane-wave PAW code, using B3LYP, a hybrid functional that was fitted to molecules, with a fifth of exact exchange, with spin. DFT starts from a learned potential's guess (PET-MAD or PET-OMat) where that lies near the starting structure, and from the starting structure too where the guess goes far. A few collinear magnetic orders are tried wherever a moment survives, and the relaxation keeps the starting symmetry unless such an order lowers it. All this is at 0 K, for perfectly ordered crystals, without zero-point energy, spin–orbit coupling, a Hubbard U or long-range dispersion forces. Here r²SCAN relaxes each crystal first and searches its magnetic orders. B3LYP then relaxes it again on a coarser k-mesh, and its energy is corrected to the usual mesh by the change that r²SCAN shows between the two. In HSE06, where we tested it, that leaves an error of about 2 meV per atom in an insulator, and up to 20 in a metal. Where both functionals give a crystal no moments and a gap of over 0.15 eV, and r²SCAN shows that the coarser mesh displaces its structure, that is corrected in the same way.", "caveats": ["Spin–orbit coupling, which is left out, may narrow this gap. In our tests on 207 iodides, pooled over methods from PBE and r²SCAN to hybrids and G₀W₀, it took 0.2 eV off the gap in the median, and up to 0.5."]}, "caution": "Some of these results are doubtful; see the notes after them.", "values": {"volume_Å3_per_atom": 148.03, "density_g_per_cm3": 1.36, "formation_energy_eV_per_atom": -0.573, "band_gap_eV": 2.24, "least_direct_gap_eV": 2.24, "magnetic_order": "none"}, "structure": {"cell": {"a": 11.781, "b": 12.649, "c": 14.912, "alpha": 113.04, "beta": 90.18, "gamma": 117.05}, "sites": [["Nb", "2i", 0.0846, 0.1629, 0.1665], ["I", "2i", 0.027, 0.8393, 0.6779], ["I", "2i", 0.0417, 0.7284, 0.8866], ["I", "2i", 0.1496, 0.1006, 0.964], ["I", "2i", 0.1945, 0.0227, 0.1876], ["I", "2i", 0.3126, 0.3891, 0.2403]], "relaxed_in": "B3LYP", "starting_structure": "a measured one from the Crystallography Open Database", "before_relaxation": {"space_group": "P-1", "cell": {"a": 6.977, "b": 7.591, "c": 10.322, "alpha": 109.07, "beta": 90.93, "gamma": 116.17}, "sites": [["Nb", "2i", 0.1066, 0.2243, 0.2242], ["I", "2i", 0.0781, 0.8134, 0.5585], ["I", "2i", 0.1271, 0.6116, 0.8508], ["I", "2i", 0.2483, 0.1893, 0.9545], ["I", "2i", 0.3154, 0.0051, 0.2512], ["I", "2i", 0.4618, 0.5921, 0.3364]]}}, "measured": ["The calculation began from the structure of COD 7221145 (Zeitschrift für Naturforschung B 35, 12, 1980)."], "notes_on_the_results": {"notes": ["Relaxed NbI₅: space group P-1, 12 atoms in the primitive cell, 148.03 Å³ per atom, 1.36 g/cm³", "Neighbours: Nb has 6 I (2 at 2.67, 2 at 2.73 and 2 at 3.01 Å) [NbI₆ octahedron, uneven bonds, angles 77 to 106°]. I1 has 1 Nb at 2.67 Å. I2 has 1 Nb at 2.73 Å. I3 has 2 Nb at 3.01 Å (103° apart). I4 has 1 Nb at 2.73 Å. I5 has 1 Nb at 2.67 Å.", "The strongest bonds, judged by their lengths, form separate Nb₂I₁₀ groups, and the shortest contact between those is I–I at 7.48 Å.", "Formation energy: −0.573 eV per atom, from bcc Nb (space group Im-3m) and solid I₂ (space group Cmce).", "Magnetism: no moments.", "r²SCAN had relaxed the crystal to 41.84 Å³ per atom.", "Band gap (B3LYP): 2.24 eV, direct, at the zone-boundary point k = (0, 0.5, 0). Spin–orbit coupling, which is left out, may narrow this gap. In our tests on 207 iodides, pooled over methods from PBE and r²SCAN to hybrids and G₀W₀, it took 0.2 eV off the gap in the median, and up to 0.5. On this structure r²SCAN's gap is 1.28 eV, and direct. Here k is in the reciprocal axes of the conventional cell."], "on_the_method": {"caveats": ["Its layers, chains or molecules are all but unbound in this functional, so its volume probably depends on where the relaxation stopped."]}}, "run_times": {"this_calculation": ["r²SCAN single point, 2 runs (12 atoms): 21 s (4 k-points) and 30 s (24 k-points, spin-polarised) on 4 vCPUs (AMD EPYC).", "r²SCAN single point (12 atoms, 32 k-points): 28 s on 16 vCPUs (Intel Xeon).", "r²SCAN relaxation, 2 runs (12 atoms): 16 s (90 k-points, 2 steps) and 23 s (24 k-points, 7 steps) on 16 vCPUs (Intel Xeon).", "B3LYP relaxation, 2 runs (12 atoms): 4.1 min (4 k-points, 2 steps) and 8.1 min (12 k-points, 21 steps) on 16 vCPUs.", "r²SCAN single point with band energies, 2 runs (12 atoms, 8 k-points): 29 s (bands at 15 k-points) and 65 s (bands at 52 k-points) on 16 vCPUs.", "B3LYP single point with band energies (12 atoms, 4 k-points, bands at 2 k-points): 59 s on 32 vCPUs (Intel Xeon).", "Together these used 4.5 vCPU-hours."]}}